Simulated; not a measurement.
{"formula": "MnFe6P4", "space_group": "P-6m2", "property": "Bader charges", "method": {"name": "r²SCAN, with Bader's analysis of the density", "program": "our DFT code", "known_error": "In our tests on over 100 crystals, our DFT code's and VASP's mean charges of an element differed by 0.01 e in the median, and by about 0.3 e at most, in perchlorates, where our DFT code's match a calculation with all the electrons."}, "notes": ["Sites are numbered by element in the order of the structure's list, and are given only where an element's atoms differ by 0.05 e or more.", "A Bader charge is not an oxidation state: in a salt it's usually smaller, and in an alloy it also counts how the atoms share the space.", "Our own script averages the atoms' charges, and gives any maximum of the density on a bond between two like atoms of a non-metal or metalloid to those atoms.", "Electrons between the atoms, as in an electride, count as an atom's unless the density has a maximum there.", "The remaining notes are on the crystal's structure and ground state.", "r²SCAN puts the magnetic metals Cr, Fe and Co too low in energy beside many of their compounds, so one that has been made can seem unstable, most of all where that element is among its competing phases.", "r²SCAN can give a metal moments that are too large, or that the real one lacks, and can choose the wrong order."], "values": {"mean_charges_e": {"Mn": 0.95, "Fe": 0.38, "P": -0.81}, "charges_of_unlike_sites_e": {"Fe1": 0.49, "Fe2": 0.27, "P1": -0.86, "P2": -0.79}, "mean_basin_volumes_Å3": {"Mn": 10.3, "Fe": 9.9, "P": 14.1}}, "structure": {"cell": {"a": 6.811, "c": 3.134}, "sites": [["Mn", "1a", 0, 0, 0], ["Fe", "3j", 0.5363, 0.4637, 0], ["Fe", "3k", 0.1946, 0.8054, 0.5], ["P", "1c", "1/3", "2/3", 0], ["P", "3k", 0.8234, 0.1766, 0.5]], "relaxed_in": "r²SCAN", "starting_structure": "a calculated one from the Alexandria database"}, "ground_state": {"method": "r²SCAN", "program": "our DFT code", "energy_above_hull_meV_per_atom": 58, "magnetic_order": "ferromagnetic"}, "run_times": {"this_property": ["Our DFT code, r²SCAN single point with Bader charges (11 atoms, 1,024 k-points, spin-polarised): 54 s on 16 vCPUs (AMD EPYC)."]}}